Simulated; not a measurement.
{"formula": "Cd2ZnSe2S", "space_group": "Cmc2_1", "property": "point defect", "of": {"defect": "N on Se's site"}, "method": {"name": "HSE06 supercell at one k-point, with the atoms held where r²SCAN+rVV10 left them after a search in PBEsol, and corrected for its size", "program": "VASP 6.6.1, with our DFT code for the band gap and the permittivities, and pydefect 0.10.1 for the correction", "known_error": "Only two deep acceptors' levels were checked, which were 0.06 and 0.13 eV deeper than measured; it binds localised holes less deeply than our study in r²SCAN, by up to 2 eV in the widest gaps."}, "notes": ["Charges from +3 to −1 were calculated, in a supercell of 48 atoms whose images lie 9.8 Å apart. There, at one mean-value k-point, away from Γ, VASP relaxed 15 defect structures with PBEsol, and then, with r²SCAN+rVV10, the best at each charge that the defect held. A relaxation stops, often at its first step in the second functional, once it is predicted to gain under 4 meV more in the first or 8 meV in the second, and that gain is counted. One that runs out of steps may have up to 50 meV left. The size correction (after Kumagai and Oba) uses a static permittivity of 9.2 to 9.8 by axis.", "Only the nearest neighbours are listed, so longer bonds may be left out.", "The remaining notes are on the crystal's structure and ground state.", "The gap in r²SCAN+rVV10 is typically 20 to 30% too narrow, by our tests."], "structure": {"cell": {"a": 12.505, "b": 7.166, "c": 6.708}, "sites": [["Cd", "8b", 0.1588, 0.1754, 0], ["Zn", "4a", 0, 0.3515, 0.4833], ["Se", "8b", 0.1557, 0.1793, 0.6059], ["S", "4a", 0, 0.3563, 0.1348]], "relaxed_in": "r²SCAN+rVV10", "starting_structure": "a calculated one from the Alexandria database"}, "values": {"host_band_gap_eV": 2.03, "stable_charges": [0, -1], "further_charges_may_be_stable": true, "transition_levels": [{"charges": "0/-1", "above_valence_band_eV": 0.24, "below_conduction_band_eV": 1.78}]}, "ground_state": {"method": "r²SCAN+rVV10", "program": "our DFT code", "energy_above_hull_meV_per_atom": 22, "magnetic_order": "none"}, "notes_on_the_results": {"notes": ["VASP then ran HSE06 on three of the defect's structures and on the perfect cell, with the atoms held. Those are the states that were stable in r²SCAN or might become so, and the hybrid hasn't tested any other charge. The valence-band top is the perfect cell's highest level, moved by r²SCAN's step from its k-point to the true top, and the gap of 2.0 eV is HSE06's by our DFT code.", "As the Fermi level rises through the gap, the defect's charge goes from 0 to −1. (0/−1) lies 0.24 eV above the valence-band top and 1.78 eV below the conduction-band bottom. No positive state was found to be stable in the gap (but no starting structure put a second hole into the first one's distortion).", "Counting from the valence-band top, the study from r²SCAN+rVV10's energies, in the same gap, has (0/−1) at 0.27 eV. That study's energy at a charge of 0 isn't plain r²SCAN's, whose self-interaction tends to spread a carrier. The trapped hole's energy is taken from its orbital, as calculated in the same structure without that carrier.", "At a charge of −1, it has 1 Zn at 1.93 Å and 3 Cd at 2.19 Å, where Se had 1 Zn at 2.45 Å and 3 Cd at 2.64 Å. At a charge of 0, with one unpaired electron and 64% of the atoms' spin on one N, it has 1 Zn at 1.97 Å and 3 Cd at 2.18 to 2.34 Å, where Se had 1 Zn at 2.45 Å and 3 Cd at 2.64 Å."]}, "run_times": {"this_property": ["Our DFT code, r²SCAN single point, 2 runs (12 atoms): 9 s (36 k-points) and 20 s (128 k-points) on 4 vCPUs (AMD EPYC).", "Our DFT code, r²SCAN single point with band energies, 3 runs (12 atoms, 36 k-points): from 10 s (bands at 4 k-points) to 27 s (bands at 57 k-points) on 4 vCPUs (AMD EPYC), summing to 47 s.", "Our DFT code, HSE06 single point (12 atoms, 36 k-points): 69 s on 16 vCPUs (AMD EPYC).", "Our DFT code, r²SCAN single point with band energies (12 atoms, 64 k-points, bands at 4 k-points): 20 s on 4 vCPUs (AMD EPYC).", "Our DFT code, r²SCAN DFPT Γ-point phonons, permittivity and Born charges with their ground state (12 atoms, 72 k-points, 6×6×6 k-mesh for the density and further k-points of its own for the field's response): 2.7 min on 16 vCPUs (AMD EPYC).", "pydefect, finite-size charge corrections, 20 runs: 2 to 3 s each on 4 vCPUs, summing to 41 s.", "Its runs, timed or not, include those on the perfect crystal, and the semilocal search for the defect's structures."]}}